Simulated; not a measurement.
{"title": "an adsorbed RuO₂ taking O from the terrace, and leaving as RuO₃, on Ru(10-10) with 1 O on the cell's terrace", "sort": "a metal adatom's uptake of a ligand, and its desorption", "process": "chemical etching, by neutral molecules or atoms in a vacuum, with no ions, light or solvent", "equation": "*RuO₂ + *O → RuO₃(g)", "notation": "A star marks an atom or group that is bound to the metal, and (g) one molecule in the gas. The adatom is written with every ligand that touches it, whether or not that also touches the terrace.", "surface": "Ru(10-10), with one Ru adatom as *RuO₂, and 1 further O on the terrace in each cell (1.1 per nm²). A learned potential relaxed 240 arrangements, and DFT 3 of the lowest that have just those ligands on the adatom, a further O near it and a whole terrace. The lowest that kept those ligands and the terrace in DFT is used, and another form may be lower.", "series": [{"series": "A metal's adatom takes a ligand from the terrace and desorbs (the element that it takes: O; the atoms of that element that it already has: 2; its other ligands, which are O atoms: 0; the atoms of that element on the cell's terrace: 1)", "what_changes": "the metal and its face", "here": "Ru on Ru(10-10)"}, {"series": "A metal's adatom takes a ligand from the terrace and desorbs (the metal and its face: Ru on Ru(10-10); the atoms of that element that it already has: 2; its other ligands, which are O atoms: 0; the atoms of that element on the cell's terrace: 1)", "what_changes": "the element that it takes", "here": "O"}, {"series": "A metal's adatom takes a ligand from the terrace and desorbs (the metal and its face: Ru on Ru(10-10); the element that it takes: O; its other ligands, which are O atoms: 0; the atoms of that element on the cell's terrace: 1)", "what_changes": "the atoms of that element that it already has", "here": 2}, {"series": "A metal's adatom takes a ligand from the terrace and desorbs (the metal and its face: Ru on Ru(10-10); the element that it takes: O; the atoms of that element that it already has: 2; its other ligands, which are O atoms: 0)", "what_changes": "the atoms of that element on the cell's terrace", "here": 1}], "method": {"slab": "The slab was cut from the bulk crystal, with 8 atomic layers. The lowest 4 are held at the bulk's places. For this record DFT relaxed all but the 32 held atoms of the slab's 68 (Ru₆₅O₃), in a periodic cell of 10.79 by 10.07 Å at 122° (0.92 nm²) that is 22.5 Å high.", "dft": "Plane-wave PAW DFT, with a cutoff of 540 eV (around which the plane waves fade out), a 3×3 mesh of k-points centred on Γ, Gaussian smearing of 0.2 eV and a dipole correction. Each gas is one molecule in a box, at the same cutoff. Structures were converged on r²SCAN+rVV10's own forces, to 0.03 eV/Å unless a doubt says otherwise, by our optimiser, in which a learned potential only chooses the next point. Each energy is then a single point with a search for lower electronic states, magnetic ones included.", "search": "Paths were searched with the potential PET-MAD (PET-MAD-S 1.6, learned from r²SCAN without spin), with D3(BJ) added. From 2 choices of reacting atoms it relaxed 95 poses with the bonds half made, tried to climb from 3 of them to saddles, and drove the bonds from 10 other starts, and found 12 paths, repeats included. The choices were of these sorts: with O pulled along the terrace; with O pulled off the terrace. 6 of the lowest paths were then tried in DFT. The record gives the lowest, preferring those without side reactions. Each saddle has a negative curvature in DFT, and was followed down on both sides. A lower path, or another reaction altogether, may exist. Beside those counts, a second search from 22 new starts, with another learned potential, offered DFT two further paths. The path that is given came from it. The path leaves out a move of over 1 Å on the terrace. So a learned potential tried 260 hops, turns and uptakes, in search of a whole route, with any minima that the terrace's symmetry or an exchange of like atoms relates taken as one. DFT sized 1 route, by a few steps of relaxation at new minima, and across the proposed modes of new saddles.", "zero_point_terms": "They are harmonic, from the vibrations of 9 atoms at and around the reacting bonds, with all the others held.", "warnings": "The optimiser's points go through the program's interface for dynamics, which can warn of a trajectory's energy whenever the search jumps to an unrelated structure. A real change of electronic state at a given structure shows against its single point, and is then listed as a doubt."}, "known_errors": ["This sort of step hasn't been checked against measurements. In a related check of 14 measured bonds of H, O, Cl and I atoms to metals, r²SCAN+rVV10 overbound by a mean 12% (28% in the four with a halogen), where RPBE erred by 5%.", "In 25 such steps whose site and path were searched again, from other seeds and harder, the barrier moved by a mean 0.09 eV (16%). It fell by 0.1 to 0.2 eV in four, and rose by 0.1 to 0.5 eV in six. ", "Energies are electronic ones, extrapolated to no smearing, with no zero-point, thermal or entropy terms and no spin–orbit coupling. They hold for this slab and coverage, and the slab's size wasn't varied for this case.", "The adatom stands for one that a step edge, an ion or earlier etching has supplied, and the cost of making it isn't included. Real metals often etch through a thicker reacted layer, or as dimers and trimers, which weren't calculated."], "doubts": ["Some of these results are doubtful; see the notes after them."], "reacting_bonds": {"mechanism_searched": "The adatom binds one more O, which may also stay bound to the terrace. The path ends at the adsorbed RuO₃, if that has a minimum, and the desorption is then given only as an energy.", "bonds_to_form": ["Ru65–O68"], "bonds_free_to_break_or_stay": ["Ru63–O68", "Ru49–O68", "Ru57–O68"]}, "outcome": "One saddle was found on the path. The step's largest rise is from the surface before the step to the products apart. The barrier's saddle is that of the approach across the terrace, with the new bond's atoms still 3.0 Å apart. The barrier counts from before a move of 3.3 Å to the path's start, whose own saddle wasn't located. At the path's end the new ligand is on 2 terrace atoms.", "values": [{"quantity": "barrier", "definition": "The energy of the saddle less that of the surface before the step. The path itself starts 0.36 eV above the latter, and no saddle between those two was converged.", "eV": {"r²SCAN+rVV10": 0.71, "rev-vdW-DF2": 0.65, "RPBE": 0.57}, "agreement": "The slab's 2 methods with dispersion span 0.06 eV, or 8% of r²SCAN+rVV10's value.", "zero_point_term_to_add_eV": {"r²SCAN+rVV10": -0.01}}, {"quantity": "reverse barrier", "definition": "The energy of the saddle less that of the path's end.", "eV": {"r²SCAN+rVV10": 0.07, "rev-vdW-DF2": 0.06, "RPBE": 0.01}, "agreement": "The slab's 2 methods with dispersion span 0.01 eV.", "zero_point_term_to_add_eV": {"r²SCAN+rVV10": 0.0}}, {"quantity": "largest rise", "definition": "Each method's own largest rise from one state to a later one, between the reactants and the products, among the states that it calculated. In r²SCAN+rVV10 it's from the surface before the step to the products apart.", "eV": {"r²SCAN+rVV10": 7.58, "rev-vdW-DF2": 7.04, "RPBE": 5.4}, "agreement": "The slab's 2 methods with dispersion span 0.54 eV, or 7% of r²SCAN+rVV10's value.", "zero_point_term_to_add_eV": {"r²SCAN+rVV10": -0.04}}, {"quantity": "reaction energy", "definition": "The energy of the products apart less that of the surface before the step. It's negative where the step releases energy. The surface after was relaxed from this path's end, and may not be in its lowest form.", "eV": {"r²SCAN+rVV10": 7.58, "rev-vdW-DF2": 7.04, "RPBE": 5.4}, "zero_point_term_to_add_eV": {"r²SCAN+rVV10": -0.04}}, {"quantity": "reaction energy before anything leaves", "definition": "The energy of the path's end less that of the surface before the step. The path's end may not be the adsorbed product's lowest form.", "eV": {"r²SCAN+rVV10": 0.64, "rev-vdW-DF2": 0.58, "RPBE": 0.57}, "zero_point_term_to_add_eV": {"r²SCAN+rVV10": -0.01}}, {"quantity": "desorption energy of what leaves", "definition": "The energy of the products apart less that of the path's end. It includes the surface's relaxation afterwards, and no barrier to it was searched for. The path's end may not be the adsorbed product's lowest form.", "eV": {"r²SCAN+rVV10": 6.93, "rev-vdW-DF2": 6.46, "RPBE": 4.84}, "zero_point_term_to_add_eV": {"r²SCAN+rVV10": -0.03}}], "rate_constants": {"about": "log₁₀ of rates in s⁻¹ over one saddle at one site, by harmonic transition-state theory. Each takes its method's energies, and r²SCAN+rVV10's quantum vibrations of the atoms that the zero-point terms cover, with those under 50 cm⁻¹ raised to that. The spread is that of the methods with dispersion. It isn't the whole error, since tunnelling, other paths, anharmonic motion and the other atoms' entropy are left out. None is given where a barrier is too low for the theory, or from a molecule that the method binds by under 3kT. They haven't been checked against measurements, and aren't rates of growth or etching.", "tables": [{"of": "From the surface before the step over the saddle. The products lie above this saddle, so the whole step can be far slower.", "rates": [{"celsius": 25, "log10_per_second": {"r²SCAN+rVV10": 0.8, "rev-vdW-DF2": 1.9, "RPBE": 3.1}, "spread_in_decades": 1.1}, {"celsius": 250, "log10_per_second": {"r²SCAN+rVV10": 6.0, "rev-vdW-DF2": 6.6, "RPBE": 7.3}, "spread_in_decades": 0.6}, {"celsius": 600, "log10_per_second": {"r²SCAN+rVV10": 8.7, "rev-vdW-DF2": 9.1, "RPBE": 9.5}, "spread_in_decades": 0.4}]}, {"of": "Backwards from the path's end over the saddle.", "rates": [{"celsius": 25, "log10_per_second": {"r²SCAN+rVV10": 11.4, "rev-vdW-DF2": 11.5, "RPBE": null}, "spread_in_decades": 0.1}, {"celsius": 250, "log10_per_second": {"r²SCAN+rVV10": 11.9, "rev-vdW-DF2": 12.0, "RPBE": null}, "spread_in_decades": 0.1}, {"celsius": 600, "log10_per_second": {"r²SCAN+rVV10": 12.2, "rev-vdW-DF2": 12.2, "RPBE": null}, "spread_in_decades": 0.0}]}]}, "notes": ["A separate search found no form of the adsorbed product that lies more than 0.05 eV below the path's end in r²SCAN+rVV10.", "In rev-vdW-DF2 the atoms' moments differ much from r²SCAN+rVV10's in the surface before the step, the saddle, the path's end and the surface after the step.", "In RPBE the atoms' moments differ much from r²SCAN+rVV10's in the surface before the step, the saddle, the path's end and the surface after the step."], "states": {"about": "All of these are r²SCAN+rVV10's, unless a key names another method. An atom's number is its place in the cell, and a bonded neighbour is any atom within about 1.3 times the sum of the covalent radii, which at a saddle can be a mere contact. Energies count from the surface before the step, with any arriving gas far away. An imaginary wavenumber is from DFT's curvature along a direction that the optimiser's model gave, so its size is a lower limit. Atoms' moments are Hirshfeld's. Where a molecule has no bound empty level, its LUMO is a state of its box. A d band's centre is taken from 10 eV below the Fermi level to 5 eV above. The dipole is the whole cell's, and is positive where its positive end is on top.", "in_order": [{"state": "the surface before the step", "is": "a minimum", "energy_eV": 0.0, "lengths_Å": {"Ru65–O68": 4.24, "Ru63–O68": 1.98, "Ru49–O68": 2.06, "Ru57–O68": 1.99}, "bonded_neighbours_Å": {"Ru49": "O68 2.06, 10 Ru at 2.61 to 2.75", "Ru57": "O68 1.99, 8 Ru at 2.56 to 2.86", "Ru63": "O68 1.98, 8 Ru at 2.57 to 2.86", "Ru65": "O66 2.01, O67 2.03, Ru60 2.52, Ru61 2.52, Ru55 2.53, Ru53 2.53", "O68": "Ru63 1.98, Ru57 1.99, Ru49 2.06"}, "bader_charges_e": {"Ru49": 0.25, "Ru57": 0.26, "Ru63": 0.28, "Ru65": 0.57, "O68": -0.9}, "moments_muB": {"cell": 1.21, "Ru49": 0.0, "Ru57": -0.43, "Ru63": 0.41, "Ru65": -0.02, "O68": 0.0}, "work_function_eV": 5.05, "d_band_centres_from_the_fermi_level_eV": {"Ru49": -1.95, "Ru57": -1.8, "Ru63": -1.8, "Ru65": -1.5}, "cell's_moment_by_method_muB": {"r²SCAN+rVV10": 1.2, "rev-vdW-DF2": 0.0, "RPBE": 0.0}, "dipole_e_Å": -0.09}, {"state": "the path's start", "is": "a minimum", "energy_eV": 0.36, "lengths_Å": {"Ru65–O68": 3.59, "Ru63–O68": 1.97, "Ru49–O68": 4.48, "Ru57–O68": 4.22}, "other_bonds_since_the_reactants": "Ru50–O68 and Ru61–O68 formed"}, {"state": "the saddle", "is": "a saddle", "energy_eV": 0.71, "lengths_Å": {"Ru65–O68": 3.01, "Ru63–O68": 1.84, "Ru49–O68": 4.1, "Ru57–O68": 4.13}, "angles_deg": {"Ru63–O68–Ru65": 102, "Ru49–O68–Ru65": 79, "Ru57–O68–Ru65": 115}, "imaginary_wavenumber_per_cm": 114, "bonded_neighbours_Å": {"Ru49": "10 Ru at 2.57 to 2.73", "Ru57": "8 Ru at 2.58 to 2.80", "Ru63": "O68 1.84, 8 Ru at 2.57 to 2.83", "Ru65": "O66 2.00, O67 2.02, Ru60 2.49, Ru53 2.51, Ru61 2.56, Ru55 2.57", "O68": "Ru63 1.84, Ru61 2.01"}, "bader_charges_e": {"Ru49": -0.02, "Ru57": -0.03, "Ru63": 0.36, "Ru65": 0.62, "O68": -0.85}, "moments_muB": {"cell": 0.19, "Ru49": -0.05, "Ru57": -0.57, "Ru63": 0.15, "Ru65": -0.03, "O68": 0.0}, "work_function_eV": 5.16, "dipole_e_Å": -0.14, "other_bonds_since_the_reactants": "Ru61–O68 formed"}, {"state": "the path's end", "is": "a minimum", "energy_eV": 0.64, "lengths_Å": {"Ru65–O68": 2.18, "Ru63–O68": 1.93, "Ru49–O68": 3.83, "Ru57–O68": 4.25}, "bonded_neighbours_Å": {"Ru49": "10 Ru at 2.59 to 2.72", "Ru57": "8 Ru at 2.59 to 2.77", "Ru63": "O68 1.93, 8 Ru at 2.59 to 2.73", "Ru65": "O66 2.02, O67 2.07, O68 2.18, Ru61 2.50, Ru55 2.53, Ru60 2.53, Ru53 2.56", "O68": "Ru63 1.93, Ru61 2.08, Ru65 2.18"}, "bader_charges_e": {"Ru49": 0.0, "Ru57": -0.03, "Ru63": 0.3, "Ru65": 0.77, "O68": -0.88}, "moments_muB": {"cell": 0.24, "Ru49": -0.05, "Ru57": -0.63, "Ru63": 0.38, "Ru65": -0.33, "O68": -0.01}, "work_function_eV": 5.21, "dipole_e_Å": -0.17, "other_bonds_since_the_reactants": "Ru61–O68 formed"}, {"state": "the surface after the step", "is": "a minimum", "bonded_neighbours_Å": {"Ru49": "10 Ru at 2.61 to 2.70", "Ru57": "8 Ru at 2.60 to 2.70", "Ru63": "8 Ru at 2.60 to 2.70"}, "bader_charges_e": {"Ru49": -0.03, "Ru57": -0.05, "Ru63": -0.05}, "moments_muB": {"cell": 0.0, "Ru49": 0.0, "Ru57": -0.77, "Ru63": 0.77}, "work_function_eV": 4.86, "cell's_moment_by_method_muB": {"r²SCAN+rVV10": 0.0, "rev-vdW-DF2": 0.0, "RPBE": 0.0}, "dipole_e_Å": 0.01}, {"state": "the leaving gas", "is": "a molecule of RuO₃", "lengths_Å": {"Ru65–O68": 1.68}, "bonded_neighbours_Å": {"Ru65": "O66 1.68, O67 1.68, O68 1.68", "O68": "Ru65 1.68"}, "bader_charges_e": {"Ru65": 1.88, "O68": -0.63}, "homo_lumo_gap_eV": {"r²SCAN+rVV10": 1.57}}]}, "structures": {"about": "Positions in Å of the reacting groups and the atoms that hold them, with the vacuum along +z. The minima and saddles are r²SCAN+rVV10's. The slab is periodic in its plane, so two bonded atoms may be printed a cell apart.", "the path's start": "Ru49 4.03 5.31 13.01; Ru50 1.35 9.55 13.02; Ru53 -1.34 5.29 12.95; Ru55 1.34 5.34 12.98; Ru57 5.38 7.44 13.69; Ru59 -2.62 7.38 13.83; Ru60 -0.01 3.18 13.75; Ru61 -0.02 7.45 13.79; Ru62 2.66 3.24 13.84; Ru63 2.75 7.45 13.75; Ru65 -0.04 5.27 15.12; O66 1.16 3.66 15.28; O67 -1.23 6.87 15.31; O68 1.44 8.52 14.76", "the saddle": "Ru49 4.03 5.34 13.01; Ru50 1.34 9.57 13.00; Ru53 -1.34 5.30 12.95; Ru55 1.34 5.34 12.98; Ru57 5.37 7.45 13.69; Ru59 -2.62 7.39 13.83; Ru60 -0.01 3.17 13.74; Ru61 -0.04 7.45 13.83; Ru62 2.66 3.24 13.82; Ru63 2.79 7.44 13.82; Ru65 -0.07 5.24 15.12; O66 1.15 3.66 15.26; O67 -1.29 6.84 15.31; O68 1.50 7.82 15.08", "the path's end": "Ru49 4.04 5.32 13.00; Ru50 1.35 9.57 12.99; Ru53 -1.34 5.29 12.97; Ru55 1.34 5.33 12.93; Ru57 5.38 7.44 13.70; Ru59 -2.64 7.39 13.82; Ru60 -0.03 3.19 13.77; Ru61 -0.01 7.46 13.80; Ru62 2.68 3.23 13.82; Ru63 2.71 7.38 13.83; Ru65 0.06 5.34 15.11; O66 1.26 3.72 15.23; O67 -1.29 6.89 15.26; O68 1.43 7.03 15.23"}, "notes_on_the_results": {"doubts": ["In r²SCAN+rVV10 this slab is slightly lower with weak magnetic moments, which are probably an artefact of the functional.", "The program warned of the electronic state or energy of the surface before the step (unconfirmed state).", "The program warned of the electronic state or energy of the saddle (unconfirmed state).", "The program warned of the electronic state or energy of the path's end (unconfirmed state)."]}, "run_times": ["search for an adatom's site with the learned potential PET-MAD and D3(BJ), 2 runs (68 atoms): 491 to 930 s each on 16 vCPUs (AMD EPYC).", "r²SCAN+rVV10 relaxation, with the learned potential PET-MAD choosing the steps, 11 runs (64 to 68 atoms): 245 to 2,076 s each on 16 vCPUs (AMD EPYC, AMD EPYC 9755, Intel Xeon, Intel Xeon 6975P-C).", "r²SCAN+rVV10 single point, with a search for lower electronic states, 14 runs (64 to 68 atoms): 1,307 to 6,640 s each on 16 vCPUs (AMD EPYC, AMD EPYC 9755, Intel Xeon, Intel Xeon 6975P-C).", "r²SCAN+rVV10 relaxations of a molecule in the DFT code, from several shapes and spins (4 atoms): 641 s on 8 vCPUs (AMD EPYC).", "search for the step's paths with the learned potential PET-MAD and D3(BJ) (68 atoms): 461 s on 16 vCPUs (Intel Xeon).", "starts for a second search with the learned potential PET-MAD and D3(BJ) (68 atoms): 203 s on 8 vCPUs (Intel Xeon).", "searches for saddles and their ends with a learned potential, and not DFT, 6 runs (68 atoms): 23 to 99 s each on one shared H100.", "single points on a second search's paths with the learned potential PET-MAD and D3(BJ) (68 atoms): 69 s on 4 vCPUs (Intel Xeon).", "r²SCAN+rVV10 search for saddles and their ends in the DFT code, with the learned potential PET-MAD choosing the steps (68 atoms): 11,119 s on 16 vCPUs (Intel Xeon).", "r²SCAN+rVV10 relaxation of a molecule in the DFT code, with the learned potential PET-MAD choosing the steps, 2 runs (4 atoms): 16 to 32 s each on 8 vCPUs (AMD EPYC, AMD EPYC 9755).", "r²SCAN+rVV10 single point of a molecule in the DFT code, with a search for lower electronic states, 2 runs (4 atoms): 66 to 85 s each on 8 vCPUs (AMD EPYC, AMD EPYC 9755).", "rev-vdW-DF2 single point of a molecule in the DFT code, with a search for lower electronic states (4 atoms): 18 s on 8 vCPUs (AMD EPYC).", "RPBE single point of a molecule in the DFT code, with a search for lower electronic states (4 atoms): 9 s on 8 vCPUs (AMD EPYC).", "rev-vdW-DF2 single point, with a search for lower electronic states, 2 runs (68 atoms): 461 to 649 s each on 16 vCPUs (Intel Xeon 6975P-C, Intel Xeon Platinum 8375C).", "RPBE single point, with a search for lower electronic states, 2 runs (68 atoms): 437 to 813 s each on 16 vCPUs (Intel Xeon 6975P-C, Intel Xeon Platinum 8375C).", "rev-vdW-DF2 single points on 3 structures in the DFT code, with a search for lower electronic states (68 atoms): 1,275 s on 16 vCPUs (Intel Xeon 6975P-C).", "RPBE single points on 3 structures in the DFT code, with a search for lower electronic states (68 atoms): 1,349 s on 16 vCPUs (Intel Xeon 6975P-C).", "r²SCAN+rVV10 force constants by finite differences in the DFT code, 4 runs (64 to 68 atoms): 2,963 to 11,375 s each on 16 vCPUs (Intel Xeon 6975P-C, Intel Xeon Platinum 8259CL).", "r²SCAN+rVV10 force constants by finite differences in the DFT code (4 atoms): 49 s on 8 vCPUs (AMD EPYC).", "relaxations with a learned potential, and not DFT (68 atoms): 1 s on one shared H100.", "r²SCAN+rVV10 rough relaxation of a proposed saddle across its mode in the DFT code, with the learned potential PET-MAD choosing the steps, 4 runs (68 atoms): 874 to 1,136 s each on 16 vCPUs (AMD EPYC 9755, Intel Xeon 6975P-C).", "r²SCAN+rVV10 rough relaxation of a proposed minimum in the DFT code, with the learned potential PET-MAD choosing the steps, 3 runs (68 atoms): 1,009 to 1,107 s each on 16 vCPUs (AMD EPYC 9755)."]}